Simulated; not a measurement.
{"formula": "Ta5SnB2", "space_group": "I4/mcm", "property": "plasma frequency and Fermi velocity", "method": {"name": "r²SCAN", "program": "The DFT code and BoltzTraP2 26.3.1", "known_error": "In our tests on 28 metals, its plasma frequencies missed the measured ones by 13% in the median and were mostly too high, most of all in the magnets Fe and FeSn, at 1.7 and 2.6 times the measured."}, "notes": ["BoltzTraP2 interpolated the bands from 210 irreducible k-points. The sums over the Fermi surface are at 300 K, without spin–orbit coupling. The plasma frequency is Drude's, unscreened. All electrons are taken to have one mean free path λ, which isn't calculated. Correlations that make electrons heavier are left out.", "The remaining notes are on the crystal's structure and ground state.", "r²SCAN puts grey tin, the reference for Sn, about 0.1 eV per atom too far below white tin, the metal (against the real difference in Mehl et al., arXiv:2010.07168). So a metal's formation energy can be about 0.1 eV too high for each Sn atom, as our fit to measured intermetallics also finds, with a wide scatter. That changes its energy above the hull only where elemental Sn is a competing phase."], "values": {"plasma_frequency_eV": 3.25, "rms_fermi_velocity_1e5_m_per_s": 4.35, "resistivity_times_mean_free_path_1e-16_ohm_m2": 21.2, "lowest_plasma_frequency_eV": 3.16, "highest_plasma_frequency_eV": 3.41, "resistivity_times_mean_free_path_along_best_axis_1e-16_ohm_m2": 20.3, "resistivity_times_mean_free_path_along_worst_axis_1e-16_ohm_m2": 21.6}, "structure": {"cell": {"a": 6.37, "c": 11.922}, "sites": [["Ta", "4c", 0, 0, 0], ["Ta", "16l", 0.1622, 0.6622, 0.1305], ["Sn", "4a", 0, 0, 0.25], ["B", "8h", 0.3722, 0.8722, 0]], "relaxed_in": "r²SCAN", "starting_structure": "a calculated one from the Alexandria database"}, "ground_state": {"method": "r²SCAN", "program": "dft", "energy_above_hull_meV_per_atom": 57, "magnetic_order": "none"}, "notes_on_the_results": {"notes": ["The plasma frequency is 3.16 eV in the ab plane and 3.41 along c, with a root mean square of 3.25. On their own k-mesh, these sums have 0.32 states per eV and atom at the Fermi level.", "The resistivity times λ is 21.6 × 10⁻¹⁶ Ω m² in the ab plane and 20.3 along c, with a harmonic mean of 21.2."]}, "run_times": {"this_property": ["r²SCAN single point with band energies, 5 runs (16 atoms, 200 k-points): from 9 s (bands at 38 k-points) to 28 s (bands at 320 k-points) on 16 vCPUs (AMD EPYC), summing to 82 s.", "BoltzTraP2, band interpolation and Boltzmann transport, 3 runs (16 atoms): from 3 s (6 bands, 38 irreducible k-points) to 3 s (7 bands, 210 irreducible k-points) on 4 vCPUs (Intel Xeon), summing to 9 s.", "Together these used 22 vCPU-minutes."]}}